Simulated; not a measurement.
{"formula": "MnGeO", "space_group": "Imm2", "property": "orbital make-up of the electronic states", "method": {"name": "r²SCAN, with Löwdin's projections of the states", "program": "our DFT code", "known_error": "In our tests on 61 crystals, our DFT code and VASP agreed within 0.05 eV on a centre and 1 point on a share nine times in ten, but another choice of orbitals often changes a share by 10 to 60% of itself, and typically moves a centre by 0.1 eV, or by 0.3 for an early metal's d and 0.7 for a metal's p."}, "notes": ["Our DFT code projects the states on free atoms' orbitals, made orthogonal by Löwdin's method, and our own script averages over energy, so counts and shares are approximate.", "A shell's centre is the mean energy of the middle 80% of its filled states, over all its element's atoms, and its marks are the means around their 10% and 90% points. Its count includes its share of the bonds, so a formally empty shell has one too.", "What a shell has below the lowest energy that is counted, as in the 2s bands of N, O and F, is left out, so its count can be short.", "Energies are from the Fermi level, and states are counted down to −12 eV, or −17 for Ge 4s. A shell may have gaps between its marks, so its centre is a mean and needn't be a level. Weight in a distant band can pull a mark far out, and the centre too.", "Densities of states are of both spins, and are converged to about 5%, except beside narrow peaks and in dips. Those at the Fermi level are averaged over about 0.1 eV, so beside a steep edge they take in its tail.", "The rest of the states lies in shells that aren't named, such as most elements' outer s, or in no orbital, as between the atoms. Most metals' empty p shells aren't projected on, so their neighbours' counts and shares take in part of that weight.", "The remaining notes are on the crystal's structure and ground state.", "Without a U, r²SCAN can turn an insulating oxide or halide with moments into a metal.", "r²SCAN can give a metal moments that are too large, or that the real one lacks, and can choose the wrong order.", "r²SCAN's large moments on Mn made several metals' volumes over 5% too large in our tests."], "caution": "The crystal's structure or ground state is in some doubt; see the notes after the results.", "values": {"filled_shells": {"Mn 3d": {"electrons_per_atom": 5.2, "centre_eV": -3.45, "lower_mark_eV": -6.1, "upper_mark_eV": -1.5}, "Ge 4s": {"electrons_per_atom": 1.5, "centre_eV": -8.18, "lower_mark_eV": -11.8, "upper_mark_eV": -2.4}, "Ge 4p": {"electrons_per_atom": 2.5, "centre_eV": -3.94, "lower_mark_eV": -9.2, "upper_mark_eV": -0.8}, "O 2p": {"electrons_per_atom": 5.1, "centre_eV": -5.44, "lower_mark_eV": -7.5, "upper_mark_eV": -2.3}}, "states_at_the_fermi_level_per_eV_per_atom": 0.23, "mean_states_per_eV_per_atom_in_ranges_from_the_fermi_level": {"−1.5 to 0 eV": 0.31, "−0.3 to 0 eV": 0.19, "0 to 0.3 eV": 0.34, "0 to 1.5 eV": 0.26}, "shares_at_the_fermi_level_percent": {"Ge 4p": 43, "Mn 3d": 27, "O 2p": 15, "Ge 4s": 8, "the rest": 6}, "states_at_the_fermi_level_per_eV_per_atom_of_its_element": {"Mn 3d": 0.19, "Ge 4s": 0.057, "Ge 4p": 0.29, "O 2p": 0.1}}, "structure": {"cell": {"a": 3.402, "b": 4.097, "c": 12.266}, "sites": [["Mn", "2a", 0, 0, 0], ["Mn", "2a", 0, 0, 0.3804], ["Ge", "2b", 0, 0.5, 0.1645], ["Ge", "2b", 0, 0.5, 0.6997], ["O", "2b", 0, 0.5, 0.0008], ["O", "2b", 0, 0.5, 0.4076]], "relaxed_in": "r²SCAN", "starting_structure": "a calculated one from the Alexandria database"}, "ground_state": {"method": "r²SCAN", "program": "our DFT code", "energy_above_hull_meV_per_atom": 281, "magnetic_order": "antiferromagnetic"}, "notes_on_the_results": {"notes": ["Within 1.5 eV of the Fermi level the density of states, per eV and atom and averaged over about 0.1 eV, is highest (0.49) at the upper end of that range. Within 1.5 eV of the Fermi level it is lowest (0.16) at +0.50 eV.", "The remaining notes are on the crystal's structure and ground state.", "In its magnetic order, a distortion strains the crystal by up to 1.0% and shifts atoms by up to 0.06 Å, which is averaged out in the structure that is given."]}, "run_times": {"this_property": ["Our DFT code, r²SCAN single point with density of states (12 atoms, 486 k-points, 2,890-point k-mesh for the density of states, spin-polarised): 2.1 min on 16 vCPUs (AMD EPYC)."]}}